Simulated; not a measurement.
{"formula": "Ti8CoCu3", "space_group": "P4/mmm", "property": "relaxed structure and formation energy", "method": {"name": "r²SCAN", "program": "dft", "known_error": "On magnetic metals in our tests, it missed measured formation enthalpies by 0.08 eV per atom and volumes by 2% on average. Its competing phases and elements may have used any of our builds. Put on one zero, their energies agreed within 0.13 meV per atom in nine of ten, but about one magnetic run in fifty ended in another state."}, "notes": ["A learned potential took the relaxation's first steps, and DFT finished it. No distortion of lower symmetry was looked for, except any that an order of spins or orbitals brings, so the crystal may be unstable against one.", "The hull is built from a list of measured and predicted phases of these elements, in the same method. Most of those were relaxed by a learned potential and then loosely by DFT, which in a few left the potential's cell as it was.", "In our tests the cohesive energies of 22 transition metals missed by 0.4 eV per atom on average, and a compound carries its elements' errors in proportion.", "The states at the Fermi level are averaged over about 0.1 eV.", "A label such as Ti1 counts that element's sites, in the structure's order.", "The formation energy is relative to ω-Ti (lower in r²SCAN than its usual form), ferromagnetic fcc Co (lower in r²SCAN than its usual form) and fcc Cu.", "Our list of phases has no other structure of this formula, so none was compared.", "r²SCAN puts the magnetic metals Cr, Fe and Co too low in energy beside many of their compounds, so one that has been made can seem unstable, most of all where that element is among its competing phases. In our tests, the formation energies of CoSb, Co₂P, Zr₂Co, HfCo₂, FeGe, FeSi and Cr₃Si lay about 0.1 to 0.2 eV per atom above measured ones, but those of Pt's alloys with Cr or Fe (CrPt₃, FePt, FePt₃ and Fe₃Pt) lay about as far below.", "r²SCAN can give a metal moments that are too large, or that the real one lacks, and can choose the wrong order."], "caution": "Some of these results are doubtful; see the notes after them.", "values": {"formation_energy_eV_per_atom": -0.15, "energy_above_hull_meV_per_atom": 6, "cohesive_energy_eV_per_atom": 4.64, "band_gap_eV": 0.0, "states_at_fermi_level_per_eV_per_atom": 0.54, "unenhanced_sommerfeld_coefficient_mJ_per_K2_per_mol_of_atoms": 1.26, "density_g_per_cm3": 5.83, "volume_Å3_per_atom": 15.01, "magnetic_order": "antiferromagnetic", "kind_of_order_is_decided_in_this_method": false, "net_moment_μB_per_formula_unit": 0.0, "dimensions_of_bonding": 3, "is_polar": false, "nearest_neighbours_Å": {"Ti–Co": 2.58, "Ti–Cu": 2.69}, "neighbours": {"Ti1": "4 Cu at 2.69 Å, 9 Ti (4 at 2.80, 4 at 2.95 and 1 at 3.41 Å) and 1 Co at 3.39 Å", "Ti2 and Ti4": "4 Cu at 2.69 Å and 9 Ti (8 at 2.80 to 2.95 and 1 at 3.40 to 3.41 Å)", "Ti3": "4 Co at 2.58 Å and 9 Ti (4 at 2.80, 4 at 2.95 and 1 at 3.03 Å)", "Co": "8 Ti at 2.58 Å and 4 Co at 2.95 Å", "Cu1 and Cu2": "8 Ti at 2.69 Å and 4 Cu at 2.95 Å [cuboctahedron]"}, "lowest_mixture_of_other_formulas": [{"formula": "Ti2Cu", "space_group": "I4/mmm", "share_of_atoms": 0.75, "formation_energy_eV_per_atom": -0.117, "structure_is_from": "the Materials Project"}, {"formula": "TiCo", "space_group": "Pm-3m", "share_of_atoms": 0.167, "formation_energy_eV_per_atom": -0.408, "structure_is_from": "the Materials Project"}, {"formula": "Ti", "share_of_atoms": 0.083}], "energy_above_that_mixture_meV_per_atom": 6}, "structure": {"cell": {"a": 2.947, "c": 20.743}, "sites": [["Ti", "2g", 0, 0, 0.1633], ["Ti", "2g", 0, 0, 0.3276], ["Ti", "2h", 0.5, 0.5, 0.0731], ["Ti", "2h", 0.5, 0.5, 0.4181], ["Co", "1a", 0, 0, 0], ["Cu", "1b", 0, 0, 0.5], ["Cu", "2h", 0.5, 0.5, 0.2455]], "relaxed_in": "r²SCAN", "before_relaxation": {"source": "a calculated one, made by putting other elements into a structure from the Materials Project or the Crystallography Open Database and relaxing it with the learned potential PET-OMat", "space_group": "P4/mmm", "cell": {"a": 2.948, "c": 20.893}, "sites": [["Ti", "2g", 0, 0, 0.1615], ["Ti", "2g", 0, 0, 0.3272], ["Ti", "2h", 0.5, 0.5, 0.0727], ["Ti", "2h", 0.5, 0.5, 0.4169], ["Co", "1a", 0, 0, 0], ["Cu", "1b", 0, 0, 0.5], ["Cu", "2h", 0.5, 0.5, 0.2444]]}}, "notes_on_the_results": {"notes": ["The relaxed crystal is itself among the listed phases, one built by analogy with a form of Ti₈NiCu₃.", "The magnetic order is undecided, since the lowest states are too close to rank with confidence."]}, "run_times": {"relaxation_and_ground_state": ["The learned potential PET-OMat, first guess at the structure, which DFT may not use (12 atoms): 11 s on 4 vCPUs (AMD EPYC).", "r²SCAN single point, 6 runs (12 atoms): from 13 s (242 k-points, light settings) to 35 s (338 k-points, spin-polarised, light settings) on 4 vCPUs, summing to 2.8 min.", "r²SCAN single point, 10 runs (spin-polarised): from 12 s (12 atoms, 400 k-points, light settings) to 82 s (48 atoms, 100 k-points, light settings) on 16 vCPUs (AMD EPYC), summing to 5.7 min.", "r²SCAN relaxation (12 atoms, 242 k-points, spin-polarised, 5 steps): 21 s on 16 vCPUs (AMD EPYC).", "r²SCAN single point with band energies (24 atoms, 288 k-points, bands at 104 k-points, spin-polarised): 78 s on 16 vCPUs (AMD EPYC).", "Together these used 2.1 vCPU-hours."]}}